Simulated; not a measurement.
{"material": "P6₃/mmc NbSe₂(0001) on I4/mcm CoSn₂(110)", "family": "joints between two conductors", "design": {"substrate": "CoSn2", "film": "NbSe2", "fit": 1}, "method": "One abrupt interface between two stoichiometric slabs in vacuum, at 0 K, with the film strained to the substrate. Each crystal was relaxed beforehand in r²SCAN+rVV10 in VASP. The learned potential PET-MAD ranked its faces and endings, and with D3 chose the arrangement, and but for a ferromagnet set the film's thinning and inner displacements and each slab's far face, which DFT holds as they are. r²SCAN+rVV10 in our DFT code (PAW, 480 eV, dipole correction) relaxed up to 6 Å on each side of the interface, and the same atoms of each slab alone, for up to three pairs of endings. The values are those of the pair with the highest work of separation less what its two cuts cost in the potential.", "check_against_measurements": {"summary": "The works were compared with published values for 30 pairs. The 6 pairs of solid elements, whose values rest on estimated surface energies, were 0.27 J/m² off (root mean square), but the 24 of a metal on a carbide, nitride or boride, mostly measured as liquid drops and then raised by 28% (the median by which the solid metals' calculated surface energies exceed their liquids' measured surface tensions), were 1.3 J/m² too high on average, and their differences hardly beat predicting none (1.15 against 1.26 J/m²). The work functions of 41 faces, nearly all of elements, were 0.31 eV off, and 0.11 eV too low on average. Works between other compounds, and the distance, are unchecked. About a fifth of the library was added after this comparison: most of its magnets, ordered alloys and semimetals, every crystal of over 24 atoms, and those with Pr, Nd or a noble gas.", "properties": {"work of separation": {"bar": "missed, with an error in a change of 1.18 J/m², against a bar of 0.45 and 1.44 for predicting no change", "least_change_taken_as_resolved": "1.45 J/m²"}, "contact potential": {"bar": "missed, with an error in a change of 0.41 eV, against a bar of 0.30 and 0.82 for predicting no change", "least_change_taken_as_resolved": "0.45 eV"}}}, "known_limit": "Where a line on other endings gives only their values, their warnings weren't printed. Such an ending may have a field, charge in its bands, next to no gap or rearranged atoms, as about half of those in a test of junctions did.", "warnings": ["Nothing tests whether the two crystals would react, or whether this interface could be grown. Other faces, endings or oxygen contents can give very different values."], "substrate": {"formula": "CoSn2", "space_group": "I4/mcm", "lattice_lengths_A": [6.29, 6.29, 5.416], "face": "(110)", "cells_in_the_ending": 1, "outer_planes_before_relaxing": "Sn, Co₂ at 0.7 Å, Sn at 1.5 Å, Sn₂ at 3.0 Å", "bare_work_function_eV": 4.5}, "film": {"formula": "NbSe2", "space_group": "P6_3/mmc", "lattice_lengths_A": [3.467, 3.467, 12.687], "face": "(0001)", "cells_in_the_ending": 1, "outer_planes_before_relaxing": "Se, Nb at 1.7 Å", "bare_work_function_eV": 5.75}, "fit": "7 cells of NbSe₂(0001) on 3 of CoSn₂(110), with [1-540] along [1-10], in 72.3 Å² and 96 atoms; the film is strained by +2.3% and −3.0% in the plane and +0.5% along its normal", "values": {"work_of_separation_J_per_m2": 0.76, "shortest_distance_across_A": 2.65, "contact_potential_eV": 1.25}, "standard_errors": {}, "definitions": {"work_of_separation_J_per_m2": "The energy to part the interface into two relaxed slabs, with the film still strained.", "shortest_distance_across_A": "The shortest distance between an atom of the substrate and one of the film.", "contact_potential_eV": "The film's work function less the substrate's, on the bare faces that join."}, "search": ["the learned potential PET-MAD, with D3's dispersion, relaxed 32 placings of 3 pairs of endings, and has a work of separation of 0.86 J/m² for this one", "CoSn₂ ends, before relaxing and in one cell of its face, in Sn, Co₂ at 0.7 Å, Sn at 1.5 Å, Sn₂ at 3.0 Å", "NbSe₂ ends, before relaxing and in one cell of its face, in Se, Nb at 1.7 Å"], "other_endings": ["in the same DFT with CoSn₂ ending in Sn, Sn at 1.5 Å, Co₂ at 2.2 Å, Sn at 3.0 Å, which ranks 0.05 J/m² behind: contact potential +1.26 eV and work of separation 0.71 J/m²", "in the same DFT with CoSn₂ ending in Sn₂, Sn at 1.5 Å, Co₂ at 2.2 Å, Sn at 3.0 Å, which ranks 0.25 J/m² behind: contact potential +1.27 eV and work of separation 0.53 J/m²"], "bonding": "shortest distance across 2.65 Å (Se–Co, the film's atom first); contacts within 1.17 times their covalent radii and 0.7 Å of both atoms' shortest: Se–Co 1.4 per nm² at 2.65 Å, Se–Sn 5.5 per nm² at 2.65–2.96 Å", "structure": {"cell_A": [[-7.598, 4.626, 0.0], [-0.426, -9.252, 0.0], [0.0, 0.0, 38.4]], "symbols": "Sn Sn Sn Co Co Sn Sn Sn Sn Co Co Sn Sn Sn Sn Co Co Sn Sn Sn Sn Co Co Sn Sn Sn Sn Co Co Sn Sn Sn Sn Co Co Sn Sn Sn Sn Co Co Sn Sn Sn Sn Co Co Sn Sn Sn Sn Co Co Sn Se Nb Se Se Nb Se Se Nb Se Se Nb Se Se Nb Se Se Nb Se Se Nb Se Se Nb Se Se Nb Se Se Nb Se Se Nb Se Se Nb Se Se Nb Se Se Nb Se", "substrate_atoms": 54, "positions_from_the_learned_potential_A": [[-0.82, -2.67, 7.38], [-5.79, 0.36, 7.38], [-3.31, -1.16, 8.8], [-0.7, -1.15, 9.69], [-2.11, -3.47, 9.69], [-7.11, 1.16, 10.32], [-4.56, -0.39, 11.83], [-2.06, -1.92, 11.83], [-7.11, 1.16, 13.3], [-2.11, -3.47, 14.04], [-0.7, -1.16, 14.04], [-3.3, -1.17, 14.86], [-0.81, -2.7, 16.28], [-5.85, 0.39, 16.16], [-3.29, -1.16, 17.95], [-0.65, -1.15, 18.39], [-2.11, -3.45, 18.66], [-7.02, 1.12, 19.1], [-3.64, -7.29, 7.38], [-1.01, -8.89, 7.38], [-6.12, -5.78, 8.8], [-3.52, -5.78, 9.69], [-4.5, 1.16, 9.69], [-2.33, -8.09, 10.32], [-6.95, 4.23, 11.83], [-4.45, 2.71, 11.83], [-1.9, 1.16, 13.3], [-4.5, 1.16, 14.04], [-3.52, -5.78, 14.04], [-5.7, 3.47, 14.83], [-3.57, -7.3, 16.21], [-0.65, 0.36, 16.2], [-5.7, 3.47, 17.85], [-3.59, -5.81, 18.42], [-4.51, 1.15, 18.18], [-1.89, 1.14, 19.17], [-6.03, -2.67, 7.38], [-3.4, -4.27, 7.38], [-0.92, -5.78, 8.8], [-5.91, -1.15, 9.69], [-7.32, -3.47, 9.69], [-4.72, -3.47, 10.32], [-2.17, -5.02, 11.83], [-7.26, -1.92, 11.83], [-4.72, -3.47, 13.3], [-7.32, -3.47, 14.04], [-5.91, -1.16, 14.04], [-0.93, -5.77, 14.87], [-5.98, -2.71, 16.16], [-3.42, -4.25, 16.29], [-0.94, -5.77, 17.98], [-5.91, -1.15, 18.18], [-7.32, -3.47, 18.19], [-4.81, -3.43, 19.1], [-7.25, -3.41, 31.02], [-1.11, 0.54, 29.35], [-7.26, -3.41, 27.7], [-7.31, 3.87, 24.76], [-1.15, 0.57, 23.11], [-7.37, 3.86, 21.35], [-5.86, 2.54, 31.02], [-0.15, -2.77, 29.35], [-5.87, 2.54, 27.7], [-6.36, 0.6, 24.73], [-0.27, -2.66, 23.1], [-6.36, 0.57, 21.6], [-3.94, -4.07, 31.02], [-5.82, -4.75, 29.35], [-3.94, -4.07, 27.7], [-4.4, -6.0, 24.76], [-5.87, -4.78, 23.05], [-4.38, -6.04, 21.3], [-4.9, -0.76, 31.02], [-6.78, -1.45, 29.35], [-4.9, -0.77, 27.7], [-5.37, -2.77, 24.72], [-6.9, -1.42, 23.17], [-5.37, -2.73, 21.58], [-2.97, -7.37, 31.02], [-4.43, 1.2, 29.35], [-2.98, -7.37, 27.7], [-3.04, -0.08, 24.76], [-4.42, 1.34, 23.11], [-3.06, -0.07, 21.46], [-0.62, -4.73, 31.02], [-2.5, -5.41, 29.35], [-0.62, -4.73, 27.7], [-1.17, -6.7, 24.77], [-2.56, -5.35, 23.04], [-1.1, -6.71, 21.45], [-1.58, -1.43, 31.02], [-3.46, -2.11, 29.35], [-1.59, -1.43, 27.7], [-2.07, -3.43, 24.76], [-3.41, -2.06, 23.1], [-2.07, -3.4, 21.28]], "relaxed_positions_A": [[-0.82, -2.67, 7.38], [-5.79, 0.36, 7.38], [-3.31, -1.16, 8.8], [-0.7, -1.15, 9.69], [-2.11, -3.47, 9.69], [-7.11, 1.16, 10.32], [-4.56, -0.39, 11.83], [-2.06, -1.92, 11.83], [-7.11, 1.16, 13.3], [-2.11, -3.47, 14.04], [-0.7, -1.16, 14.04], [-3.3, -1.17, 14.87], [-0.82, -2.69, 16.28], [-5.84, 0.38, 16.18], [-3.3, -1.16, 17.96], [-0.67, -1.14, 18.37], [-2.1, -3.46, 18.67], [-7.04, 1.13, 19.09], [-3.64, -7.29, 7.38], [-1.01, -8.89, 7.38], [-6.12, -5.78, 8.8], [-3.52, -5.78, 9.69], [-4.5, 1.16, 9.69], [-2.33, -8.09, 10.32], [-6.95, 4.23, 11.83], [-4.45, 2.71, 11.83], [-1.9, 1.16, 13.3], [-4.5, 1.16, 14.04], [-3.52, -5.78, 14.04], [-5.7, 3.47, 14.84], [-3.6, -7.3, 16.22], [-0.63, 0.37, 16.21], [-5.71, 3.47, 17.89], [-3.6, -5.8, 18.44], [-4.51, 1.15, 18.22], [-1.92, 1.14, 19.15], [-6.03, -2.67, 7.38], [-3.4, -4.27, 7.38], [-0.92, -5.78, 8.8], [-5.91, -1.15, 9.69], [-7.32, -3.47, 9.69], [-4.72, -3.47, 10.32], [-2.17, -5.02, 11.83], [-7.26, -1.92, 11.83], [-4.72, -3.47, 13.3], [-7.32, -3.47, 14.04], [-5.91, -1.16, 14.04], [-0.93, -5.77, 14.87], [-6.0, -2.7, 16.19], [-3.41, -4.25, 16.3], [-0.95, -5.78, 18.0], [-5.91, -1.16, 18.23], [-7.33, -3.46, 18.26], [-4.79, -3.43, 19.1], [-7.27, -3.52, 31.1], [-1.13, 0.43, 29.42], [-7.27, -3.52, 27.77], [-7.31, 3.86, 24.79], [-1.11, 0.57, 23.14], [-7.34, 3.87, 21.39], [-5.88, 2.43, 31.1], [-0.16, -2.88, 29.42], [-5.88, 2.43, 27.77], [-6.33, 0.58, 24.73], [-0.25, -2.66, 23.11], [-6.34, 0.56, 21.59], [-3.95, -4.18, 31.1], [-5.83, -4.86, 29.42], [-3.96, -4.18, 27.77], [-4.39, -5.99, 24.78], [-5.87, -4.76, 23.1], [-4.37, -6.01, 21.35], [-4.92, -0.87, 31.1], [-6.8, -1.56, 29.42], [-4.92, -0.88, 27.77], [-5.36, -2.75, 24.75], [-6.91, -1.44, 23.19], [-5.34, -2.73, 21.6], [-2.99, -7.48, 31.1], [-4.44, 1.09, 29.42], [-2.99, -7.48, 27.77], [-3.03, -0.07, 24.77], [-4.4, 1.36, 23.13], [-3.03, -0.06, 21.49], [-0.64, -4.84, 31.1], [-2.52, -5.52, 29.42], [-0.64, -4.84, 27.77], [-1.14, -6.71, 24.82], [-2.51, -5.37, 23.07], [-1.09, -6.71, 21.44], [-1.6, -1.53, 31.1], [-3.48, -2.22, 29.42], [-1.6, -1.54, 27.77], [-2.05, -3.43, 24.77], [-3.39, -2.05, 23.13], [-2.05, -3.41, 21.32]], "largest_force_eV_per_A": 0.04}, "run_times": ["structure search with the learned potential PET-MAD and D3 (96 atoms): 180 s on 16 vCPUs (Intel Xeon).", "r²SCAN+rVV10 relaxation of a slab in our DFT code, 7 runs (42 to 96 atoms): 19 to 214 s each on 16 vCPUs (AMD EPYC, Intel Xeon).", "r²SCAN+rVV10 single point of a slab in our DFT code, 7 runs (42 to 96 atoms): 35 to 249 s each on 16 vCPUs (AMD EPYC, Intel Xeon)."]}